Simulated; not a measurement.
{"formula": "V4O7", "space_group": "P-1", "property": "sound speeds, the Debye temperature, and rough estimates of the thermal conductivity", "method": {"name": "Christoffel's equation for sound, starting from the crystal as relaxed in r²SCAN+D3", "program": "dft", "run_in": "r²SCAN+D3", "by_quantity": ["Debye temperature, longitudinal speed of sound, transverse speed of sound: r²SCAN+D3, from the elastic constants"], "in_general": "The elastic constants, from strained cells in the ground state's own method, give the speeds and the Debye temperature. Cahill's model gives the conductivity of a glass, and Slack's formula a rough one for the crystal, with no scattering calculated and the anharmonicity guessed from Poisson's ratio. In our test on 51 measured crystals, with r²SCAN's elastic constants, Slack's was typically off by a factor of 2.6, either way. The ground state's own program gives the stresses. Our own scripts fit the elastic constants to them, and apply the published formulas.", "caveats": ["The ground state's runs didn't search the filling of the open d or f shell, so a state of lower energy, perhaps with a gap, may have been missed."]}, "caution": "Some of these results are doubtful; see the notes after them.", "structure": {"cell": {"a": 5.525, "b": 6.746, "c": 6.95, "alpha": 64.44, "beta": 70.33, "gamma": 75.21}, "sites": [["V", "2i", 0.1914, 0.0974, 0.2556], ["V", "2i", 0.185, 0.0931, 0.7589], ["V", "2i", 0.2816, 0.6262, 0.5866], ["V", "2i", 0.2857, 0.6233, 0.0849], ["O", "2i", 0.0253, 0.1726, 0.0201], ["O", "2i", 0.0832, 0.3873, 0.2582], ["O", "2i", 0.1739, 0.7761, 0.2975], ["O", "2i", 0.2048, 0.9457, 0.5648], ["O", "2i", 0.3535, 0.3321, 0.5912], ["O", "2i", 0.4011, 0.5321, 0.8388], ["O", "2i", 0.4739, 0.8954, 0.863]], "relaxed_in": "r²SCAN+D3", "starting_structure": "a measured one from the Crystallography Open Database"}, "values": {"longitudinal_sound_speed_of_a_polycrystal_in_km/s": 8.39, "shear_sound_speed_of_a_polycrystal_in_km/s": 4.3, "Debye_mean_of_the_sound_speeds_in_km/s": 4.79, "highest_sound_speed_in_any_direction_in_km/s": 8.85, "lowest_sound_speed_in_any_direction_in_km/s": 3.54, "acoustic_impedance_of_a_polycrystal_in_MRayl": 40.3, "Debye_temperature_from_the_elastic_constants_in_K": 664, "least_lattice_thermal_conductivity_at_300_K_by_Cahill's_model_in_W/(m_K)": 1.48, "lattice_thermal_conductivity_at_300_K_by_Slack's_formula_in_W/(m_K)": null}, "notes_on_the_results": {"notes": ["Sound, from the elastic constants by the DFT code's r²SCAN+D3: in a polycrystal 8.39 km/s lengthwise and 4.30 in shear, from a bulk modulus of 220 GPa, a shear modulus of 88.8 GPa and a density of 4.81 g/cm³. Its acoustic impedance is 40.3 MRayl.", "The three waves' speeds in km/s are 7.81, 4.86 and 4.25 along a; 8.40, 4.46 and 4.17 along b; 8.76, 4.51 and 3.72 along c. Over all directions they range from 3.54 to 8.85.", "Debye temperature: 664 K, from a mean speed of 4.79 km/s, which is over the single crystal's directions and weights the slowest waves most.", "Cahill's model gives 1.48 W/(m K) at 300 K for the conductivity that its lattice would have as a glass, which is roughly the least that it could have.", "In r²SCAN+D3 it is a metal, whose electrons carry and scatter heat, so Slack's estimate is left out.", "A strain moves atoms by up to 0.08 Å, so a constant may depend on the strain's size."]}, "run_times": {"this_calculation": ["r²SCAN+D3 relaxation in a fixed cell for the elastic constants, 13 runs (22 atoms, 576 k-points, spin-polarised): from 7.4 min (6 steps) to 44 min (17 steps) on 16 vCPUs, summing to 3.7 h.", "r²SCAN+D3 single point for the elastic constants (22 atoms, 576 k-points, spin-polarised): 1.9 min on 16 vCPUs (AMD EPYC).", "Together these used 59 vCPU-hours."]}}